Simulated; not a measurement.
{"material": "P6₃/mmc Nb₄AlC₃(0001) on P-3m1 Ti₂O(0001)", "family": "joints between two conductors", "design": {"substrate": "Ti2O", "film": "Nb4AlC3", "fit": 1}, "method": "One abrupt interface between two stoichiometric slabs in vacuum, at 0 K, with the film strained to the substrate. Indices are on the axes of each space group's standard setting. Each crystal was relaxed beforehand in r²SCAN+rVV10 in VASP. The learned potential PET-MAD ranked its faces and endings, and with D3 chose the arrangement, and but for magnetic metals and some other magnets set the film's thinning and inner displacements and each slab's far face, which DFT holds as they are. r²SCAN+rVV10 in our DFT code (PAW, 480 eV, dipole correction) relaxed up to 6 Å on each side of the interface, and the same atoms of each slab alone, for up to three pairs of endings. The values are those of the pair with the highest work of separation less the cost of its two cuts, which is the potential's less what the bare slabs gain in DFT.", "check_against_measurements": {"summary": "The works were compared with published values for 30 pairs. The 6 pairs of solid elements, whose values rest on estimated surface energies, were 0.27 J/m² off (root mean square), but the 24 of a metal on a carbide, nitride or boride, mostly measured as liquid drops and then raised by 28% (the median by which the solid metals' calculated surface energies exceed their liquids' measured surface tensions), were 1.3 J/m² too high on average, and their differences hardly beat predicting none (1.15 against 1.26 J/m²). The work functions of 41 faces, nearly all of elements, were 0.31 eV off, and 0.11 eV too low on average. Works between other compounds, and the distance, are unchecked. About a fifth of the library was added after this comparison: most of its magnets, ordered alloys and semimetals, every crystal of over 24 atoms, and those with Pr, Nd or a noble gas.", "properties": {"work of separation": {"bar": "missed, with an error in a change of 1.18 J/m², against a bar of 0.45 and 1.44 for predicting no change", "least_change_taken_as_resolved": "1.45 J/m²"}, "contact potential": {"bar": "missed, with an error in a change of 0.41 eV, against a bar of 0.30 and 0.82 for predicting no change", "least_change_taken_as_resolved": "0.45 eV"}}}, "warnings": ["Nothing tests how far the two crystals would react in time, or whether this interface could be grown. Other faces, endings or oxygen contents can give very different values."], "substrate": {"formula": "Ti2O", "space_group": "P-3m1", "lattice_lengths_A": [2.948, 2.948, 4.814], "face": "(0001)", "cells_in_the_ending": 1, "outer_planes_before_relaxing": "Ti, Ti at 2.2 Å", "on_the_relaxed_bare_face": "each element's outermost atom lies at a depth of 0.0 Å for Ti and 3.5 Å for O", "bare_work_function_eV": 4.71}, "film": {"formula": "Nb4AlC3", "space_group": "P6_3/mmc", "lattice_lengths_A": [3.135, 3.135, 24.262], "face": "(0001)", "cells_in_the_ending": 1, "outer_planes_before_relaxing": "Nb, C at 1.2 Å, Nb at 2.5 Å", "on_the_relaxed_bare_face": "each element's outermost atom lies at a depth of 0.0 Å for Nb, 1.2 Å for C and 9.9 Å for Al", "note": "The lattice lengths are the unstrained crystal's, and the bare levels the strained film's.", "bare_work_function_eV": 4.62}, "fit": "12 cells of Nb₄AlC₃(0001) on 13 of Ti₂O(0001), with [1-100] along [7-5-20], in 97.9 Å² and 213 atoms; the film is strained by −2.1% and −2.1% in the plane and +1.8% along its normal", "values": {"work_of_separation_J_per_m2": 4.57, "shortest_distance_across_A": 2.7, "contact_potential_eV": -0.09}, "standard_errors": {}, "definitions": {"work_of_separation_J_per_m2": "The energy to part the interface into two relaxed slabs, with the film still strained.", "shortest_distance_across_A": "The shortest distance between an atom of the substrate and one of the film.", "contact_potential_eV": "The film's work function less the substrate's, on the bare faces that join."}, "search": ["the learned potential PET-MAD, with D3's dispersion, relaxed 64 placings of 4 pairs of endings, and has a work of separation of 5.16 J/m² for this one", "Ti₂O ends, before relaxing and in one cell of its face, in Ti, Ti at 2.2 Å", "Nb₄AlC₃ ends, before relaxing and in one cell of its face, in Nb, C at 1.2 Å, Nb at 2.5 Å"], "other_endings": ["in the same DFT with Nb₄AlC₃ ending in Al, Nb at 2.3 Å, which ranks 0.55 J/m² behind: contact potential −0.41 eV and work of separation 4.09 J/m², with a bare work function of 4.30 eV for Nb₄AlC₃ and Al–Ti nearest across (its joined cell's furthest atom, of Al, moved 0.83 Å)"], "bonding": "shortest distance across 2.70 Å (Nb–Ti, the film's atom first); contacts within 1.17 times their covalent radii and 0.7 Å of both atoms' shortest: Nb–Ti 27.6 per nm² at 2.70–3.26 Å", "structure": {"cell_A": [[-2.948, 10.213, 0.0], [-7.37, -7.659, 0.0], [0.0, 0.0, 38.4]], "symbols": "O Ti Ti O Ti Ti O Ti Ti O Ti Ti O Ti Ti O Ti Ti O Ti Ti O Ti Ti O Ti Ti O Ti Ti O Ti Ti O Ti Ti O Ti Ti O Ti Ti O Ti Ti O Ti Ti O Ti Ti O Ti Ti O Ti Ti O Ti Ti O Ti Ti O Ti Ti O Ti Ti O Ti Ti O Ti Ti O Ti Ti O Ti Ti O Ti Ti O Ti Ti O Ti Ti O Ti Ti O Ti Ti O Ti Ti O Ti Ti O Ti Ti O Ti Ti O Ti Ti O Ti Ti O Ti Ti Al Nb C Nb C Nb C Nb Al Nb C Nb C Nb C Nb Al Nb C Nb C Nb C Nb Al Nb C Nb C Nb C Nb Al Nb C Nb C Nb C Nb Al Nb C Nb C Nb C Nb Al Nb C Nb C Nb C Nb Al Nb C Nb C Nb C Nb Al Nb C Nb C Nb C Nb Al Nb C Nb C Nb C Nb Al Nb C Nb C Nb C Nb Al Nb C Nb C Nb C Nb", "substrate_atoms": 117, "positions_from_the_learned_potential_A": [[-5.9, -5.1, 6.52], [-5.9, -3.4, 7.41], [-4.42, -4.26, 9.76], [-5.9, -5.11, 11.02], [-5.9, -3.4, 12.32], [-4.43, -4.26, 14.54], [-5.91, -5.13, 15.83], [-5.92, -3.45, 17.1], [-4.5, -4.43, 19.33], [-7.37, -2.55, 6.52], [-7.37, -0.85, 7.41], [-5.9, -1.7, 9.76], [-7.37, -2.55, 11.02], [-7.37, -0.85, 12.32], [-5.9, -1.71, 14.54], [-7.37, -2.55, 15.85], [-7.32, -0.85, 17.11], [-5.77, -1.91, 19.29], [-8.85, 0.0, 6.52], [-8.85, 1.7, 7.41], [-7.37, 0.85, 9.76], [-8.84, 0.0, 11.02], [-8.84, 1.7, 12.32], [-7.37, 0.84, 14.54], [-8.83, -0.01, 15.85], [-8.82, 1.67, 17.13], [-7.2, 0.92, 19.35], [-4.42, -2.55, 6.52], [-4.42, -0.85, 7.41], [-2.95, -1.7, 9.76], [-4.42, -2.55, 11.02], [-4.42, -0.85, 12.32], [-2.95, -1.71, 14.55], [-4.43, -2.56, 15.84], [-4.4, -0.87, 17.11], [-2.88, -1.85, 19.42], [-5.9, 0.0, 6.52], [-5.9, 1.7, 7.41], [-4.42, 0.85, 9.76], [-5.9, 0.0, 11.02], [-5.9, 1.7, 12.32], [-4.42, 0.85, 14.55], [-5.88, -0.01, 15.84], [-5.86, 1.71, 17.09], [-4.39, 0.74, 19.37], [-7.37, 2.56, 6.52], [-7.37, 4.26, 7.41], [-5.9, 3.4, 9.76], [-7.37, 2.55, 11.02], [-7.37, 4.26, 12.32], [-5.9, 3.4, 14.54], [-7.37, 2.53, 15.83], [-7.38, 4.21, 17.09], [-5.89, 3.4, 19.38], [-2.95, 0.0, 6.52], [-2.95, 1.7, 7.41], [-1.47, 0.85, 9.76], [-2.95, 0.0, 11.02], [-2.95, 1.7, 12.32], [-1.48, 0.85, 14.55], [-2.94, 0.01, 15.85], [-2.94, 1.73, 17.12], [-1.61, 0.84, 19.42], [-4.42, 2.56, 6.52], [-4.42, 4.26, 7.41], [-2.95, 3.4, 9.76], [-4.42, 2.55, 11.02], [-4.42, 4.26, 12.32], [-2.95, 3.41, 14.54], [-4.4, 2.56, 15.83], [-4.45, 4.28, 17.08], [-3.08, 3.51, 19.36], [-5.9, 5.11, 6.52], [-5.9, 6.81, 7.41], [-4.42, 5.96, 9.76], [-5.9, 5.11, 11.02], [-5.9, 6.81, 12.32], [-4.43, 5.96, 14.55], [-5.92, 5.11, 15.83], [-5.93, 6.79, 17.12], [-4.37, 6.0, 19.36], [-0.0, 0.0, 6.52], [-7.37, -5.95, 7.41], [-8.84, 3.4, 9.76], [0.0, 0.0, 11.02], [-7.37, -5.96, 12.32], [-8.85, 3.39, 14.55], [-2.95, 10.2, 15.86], [-7.39, -5.97, 17.12], [-8.93, 3.43, 19.38], [-1.48, 2.56, 6.52], [-1.48, 4.26, 7.41], [-7.37, -4.26, 9.76], [-1.47, 2.55, 11.02], [-1.47, 4.26, 12.32], [-7.38, -4.26, 14.54], [-1.47, 2.57, 15.85], [-1.5, 4.29, 17.11], [-7.63, -4.25, 19.31], [-2.95, 5.11, 6.52], [-2.95, 6.81, 7.41], [-8.84, -1.7, 9.76], [-2.95, 5.11, 11.02], [-2.95, 6.81, 12.32], [-8.85, -1.7, 14.54], [-2.96, 5.13, 15.84], [-2.96, 6.83, 17.12], [-8.76, -1.46, 19.32], [-4.42, 7.66, 6.52], [-1.48, -0.85, 7.41], [-2.95, 8.51, 9.76], [-4.42, 7.66, 11.02], [-1.47, -0.85, 12.32], [-2.95, 8.51, 14.55], [-4.44, 7.66, 15.86], [-1.48, -0.86, 17.14], [-2.88, 8.63, 19.43], [-5.86, 3.35, 31.88], [-7.58, 3.78, 29.64], [-7.09, 2.08, 28.43], [-5.86, 3.35, 27.12], [-7.58, 3.78, 25.77], [-7.09, 2.06, 24.42], [-5.86, 3.35, 23.12], [-7.56, 3.77, 21.88], [-2.17, 7.18, 31.88], [-3.89, 7.61, 29.64], [-3.4, 5.91, 28.43], [-2.17, 7.18, 27.12], [-3.9, 7.61, 25.76], [-3.41, 5.9, 24.42], [-2.19, 7.15, 23.07], [-3.92, 7.59, 21.86], [-2.91, 4.2, 31.88], [-4.63, 4.63, 29.64], [-4.14, 2.93, 28.43], [-2.91, 4.2, 27.12], [-4.63, 4.63, 25.77], [-4.13, 2.93, 24.42], [-2.92, 4.17, 23.1], [-4.65, 4.61, 21.89], [-3.64, 1.22, 31.88], [-5.37, 1.65, 29.64], [-4.88, -0.05, 28.43], [-3.65, 1.23, 27.12], [-5.37, 1.65, 25.77], [-4.88, -0.05, 24.41], [-3.66, 1.22, 23.09], [-5.38, 1.68, 21.88], [-6.59, 0.37, 31.88], [-8.32, 0.8, 29.64], [-7.82, -0.9, 28.43], [-6.6, 0.38, 27.12], [-8.32, 0.79, 25.76], [-7.83, -0.92, 24.41], [-6.63, 0.39, 23.09], [-8.37, 0.79, 21.87], [-7.33, -2.61, 31.88], [-1.68, 5.48, 29.64], [-1.19, 3.78, 28.43], [-7.33, -2.6, 27.12], [-1.69, 5.48, 25.77], [-1.17, 3.79, 24.41], [-7.33, -2.61, 23.05], [-1.73, 5.41, 21.88], [-0.7, 2.07, 31.88], [-2.42, 2.5, 29.64], [-1.93, 0.8, 28.43], [-0.7, 2.08, 27.12], [-2.41, 2.5, 25.76], [-1.92, 0.81, 24.41], [-0.67, 2.08, 23.07], [-2.39, 2.47, 21.87], [-4.38, -1.76, 31.88], [-6.1, -1.33, 29.64], [-5.61, -3.03, 28.43], [-4.39, -1.75, 27.12], [-6.11, -1.33, 25.77], [-5.63, -3.02, 24.41], [-4.4, -1.73, 23.06], [-6.14, -1.26, 21.88], [-5.12, -4.74, 31.88], [-6.84, -4.31, 29.64], [-6.35, -6.01, 28.43], [-5.12, -4.73, 27.12], [-6.84, -4.31, 25.77], [-6.34, -6.01, 24.41], [-5.09, -4.72, 23.09], [-6.77, -4.32, 21.87], [-8.8, 2.49, 31.88], [-0.21, 0.37, 29.64], [-2.67, 8.88, 28.43], [-8.81, 2.5, 27.12], [-0.21, 0.37, 25.76], [-2.67, 8.87, 24.4], [-8.81, 2.51, 23.09], [-0.19, 0.36, 21.86], [-1.43, -0.91, 31.88], [-3.16, -0.48, 29.64], [-2.67, -2.18, 28.43], [-1.44, -0.9, 27.12], [-3.15, -0.47, 25.76], [-2.69, -2.17, 24.4], [-1.44, -0.9, 23.06], [-3.16, -0.44, 21.86], [-5.12, 6.32, 31.88], [-3.89, -3.46, 29.64], [-6.35, 5.06, 28.43], [-5.12, 6.33, 27.12], [-3.9, -3.45, 25.76], [-6.36, 5.06, 24.42], [-5.12, 6.33, 23.09], [-3.88, -3.41, 21.87]], "relaxed_positions_A": [[-5.9, -5.1, 6.52], [-5.9, -3.4, 7.41], [-4.42, -4.26, 9.76], [-5.9, -5.11, 11.02], [-5.9, -3.4, 12.32], [-4.43, -4.26, 14.54], [-5.91, -5.13, 15.83], [-5.91, -3.45, 17.14], [-4.45, -4.42, 19.37], [-7.37, -2.55, 6.52], [-7.37, -0.85, 7.41], [-5.9, -1.7, 9.76], [-7.37, -2.55, 11.02], [-7.37, -0.85, 12.32], [-5.9, -1.71, 14.54], [-7.38, -2.56, 15.84], [-7.34, -0.84, 17.13], [-5.81, -1.87, 19.3], [-8.85, 0.0, 6.52], [-8.85, 1.7, 7.41], [-7.37, 0.85, 9.76], [-8.84, 0.0, 11.02], [-8.84, 1.7, 12.32], [-7.37, 0.85, 14.54], [-8.84, -0.0, 15.84], [-8.82, 1.69, 17.16], [-7.21, 0.9, 19.36], [-4.42, -2.55, 6.52], [-4.42, -0.85, 7.41], [-2.95, -1.7, 9.76], [-4.42, -2.55, 11.02], [-4.42, -0.85, 12.32], [-2.95, -1.71, 14.54], [-4.43, -2.56, 15.84], [-4.39, -0.86, 17.14], [-2.91, -1.83, 19.42], [-5.9, 0.0, 6.52], [-5.9, 1.7, 7.41], [-4.42, 0.85, 9.76], [-5.9, 0.0, 11.02], [-5.9, 1.7, 12.32], [-4.42, 0.85, 14.54], [-5.88, -0.0, 15.83], [-5.86, 1.71, 17.13], [-4.39, 0.74, 19.38], [-7.37, 2.56, 6.52], [-7.37, 4.26, 7.41], [-5.9, 3.4, 9.76], [-7.37, 2.55, 11.02], [-7.37, 4.26, 12.32], [-5.9, 3.4, 14.54], [-7.37, 2.53, 15.83], [-7.38, 4.22, 17.13], [-5.9, 3.39, 19.43], [-2.95, 0.0, 6.52], [-2.95, 1.7, 7.41], [-1.47, 0.85, 9.76], [-2.95, 0.0, 11.02], [-2.95, 1.7, 12.32], [-1.48, 0.85, 14.54], [-2.94, 0.0, 15.85], [-2.95, 1.73, 17.16], [-1.58, 0.87, 19.43], [-4.42, 2.56, 6.52], [-4.42, 4.26, 7.41], [-2.95, 3.4, 9.76], [-4.42, 2.55, 11.02], [-4.42, 4.26, 12.32], [-2.95, 3.4, 14.54], [-4.41, 2.56, 15.83], [-4.45, 4.28, 17.13], [-3.08, 3.48, 19.38], [-5.9, 5.11, 6.52], [-5.9, 6.81, 7.41], [-4.42, 5.96, 9.76], [-5.9, 5.11, 11.02], [-5.9, 6.81, 12.32], [-4.43, 5.96, 14.54], [-5.91, 5.11, 15.82], [-5.93, 6.79, 17.15], [-4.34, 6.0, 19.38], [-0.0, 0.0, 6.52], [-7.37, -5.95, 7.41], [-8.84, 3.4, 9.76], [0.0, 0.0, 11.02], [-7.37, -5.96, 12.32], [-8.85, 3.4, 14.54], [-2.95, 10.2, 15.85], [-7.4, -5.98, 17.15], [-8.92, 3.45, 19.39], [-1.48, 2.56, 6.52], [-1.48, 4.26, 7.41], [-7.37, -4.26, 9.76], [-1.47, 2.55, 11.02], [-1.47, 4.26, 12.32], [-7.38, -4.26, 14.54], [-1.48, 2.56, 15.84], [-1.51, 4.29, 17.14], [-7.58, -4.25, 19.31], [-2.95, 5.11, 6.52], [-2.95, 6.81, 7.41], [-8.84, -1.7, 9.76], [-2.95, 5.11, 11.02], [-2.95, 6.81, 12.32], [-8.85, -1.7, 14.54], [-2.96, 5.12, 15.83], [-2.97, 6.85, 17.14], [-8.76, -1.51, 19.31], [-4.42, 7.66, 6.52], [-1.48, -0.85, 7.41], [-2.95, 8.51, 9.76], [-4.42, 7.66, 11.02], [-1.47, -0.85, 12.32], [-2.95, 8.51, 14.54], [-4.44, 7.67, 15.84], [-1.48, -0.85, 17.19], [-2.89, 8.61, 19.43], [-5.85, 3.35, 31.89], [-7.57, 3.79, 29.65], [-7.08, 2.08, 28.44], [-5.85, 3.36, 27.13], [-7.57, 3.78, 25.79], [-7.09, 2.07, 24.44], [-5.85, 3.36, 23.14], [-7.56, 3.78, 21.92], [-2.16, 7.18, 31.89], [-3.88, 7.62, 29.65], [-3.39, 5.91, 28.44], [-2.16, 7.19, 27.13], [-3.89, 7.61, 25.79], [-3.4, 5.91, 24.43], [-2.18, 7.17, 23.1], [-3.91, 7.6, 21.9], [-2.9, 4.2, 31.89], [-4.62, 4.64, 29.65], [-4.13, 2.93, 28.44], [-2.9, 4.21, 27.13], [-4.62, 4.64, 25.79], [-4.12, 2.94, 24.44], [-2.9, 4.19, 23.11], [-4.64, 4.63, 21.92], [-3.63, 1.22, 31.89], [-5.36, 1.66, 29.65], [-4.87, -0.04, 28.44], [-3.64, 1.23, 27.13], [-5.36, 1.66, 25.79], [-4.88, -0.04, 24.43], [-3.64, 1.24, 23.12], [-5.36, 1.69, 21.92], [-6.58, 0.37, 31.89], [-8.31, 0.81, 29.65], [-7.82, -0.9, 28.44], [-6.59, 0.38, 27.13], [-8.31, 0.8, 25.79], [-7.82, -0.9, 24.42], [-6.61, 0.4, 23.1], [-8.36, 0.8, 21.9], [-7.32, -2.61, 31.89], [-1.67, 5.49, 29.65], [-1.18, 3.79, 28.44], [-7.32, -2.6, 27.13], [-1.68, 5.49, 25.79], [-1.17, 3.79, 24.43], [-7.32, -2.6, 23.07], [-1.72, 5.45, 21.91], [-0.69, 2.08, 31.89], [-2.41, 2.51, 29.65], [-1.92, 0.81, 28.44], [-0.69, 2.08, 27.13], [-2.41, 2.51, 25.79], [-1.91, 0.81, 24.43], [-0.67, 2.08, 23.11], [-2.39, 2.48, 21.91], [-4.37, -1.75, 31.89], [-6.1, -1.32, 29.65], [-5.6, -3.02, 28.44], [-4.38, -1.75, 27.13], [-6.1, -1.32, 25.79], [-5.62, -3.01, 24.43], [-4.38, -1.72, 23.11], [-6.11, -1.27, 21.91], [-5.11, -4.73, 31.89], [-6.83, -4.3, 29.65], [-6.34, -6.0, 28.44], [-5.11, -4.72, 27.13], [-6.83, -4.3, 25.79], [-6.34, -6.0, 24.43], [-5.09, -4.71, 23.11], [-6.78, -4.32, 21.91], [-8.79, 2.5, 31.89], [-0.2, 0.38, 29.65], [-2.66, 8.89, 28.44], [-8.8, 2.51, 27.13], [-0.2, 0.38, 25.79], [-2.66, 8.88, 24.43], [-8.8, 2.51, 23.12], [-0.18, 0.37, 21.91], [-1.42, -0.9, 31.89], [-3.15, -0.47, 29.65], [-2.66, -2.17, 28.44], [-1.43, -0.89, 27.13], [-3.15, -0.47, 25.79], [-2.67, -2.16, 24.43], [-1.43, -0.89, 23.11], [-3.14, -0.44, 21.9], [-5.11, 6.33, 31.89], [-3.88, -3.45, 29.65], [-6.34, 5.06, 28.44], [-5.11, 6.34, 27.13], [-3.89, -3.44, 25.79], [-6.35, 5.07, 24.43], [-5.12, 6.34, 23.12], [-3.87, -3.4, 21.91]], "largest_force_eV_per_A": 0.009}, "run_times": ["structure search with the learned potential PET-MAD and D3 (213 atoms): 389 s on 16 vCPUs (AMD EPYC).", "r²SCAN+rVV10 relaxation of a slab in our DFT code, 5 runs (96 to 213 atoms): 57 to 871 s each on 16 vCPUs (AMD EPYC, Intel Xeon).", "r²SCAN+rVV10 single point of a slab in our DFT code, 2 runs (213 atoms): 437 to 451 s each on 60 vCPUs (Intel Xeon).", "r²SCAN+rVV10 single point of a slab in our DFT code, 3 runs (96 to 117 atoms): 29 to 89 s each on 16 vCPUs (AMD EPYC, Intel Xeon)."]}